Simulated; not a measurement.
{"formula": "Cu8SeS5", "space_group": "F-43m", "property": "band gap", "method": {"name": "HSE06, without phonons or spin–orbit coupling", "program": "dft", "known_error": "In our tests HSE06 closed several narrow gaps, of up to 0.3 eV, and an optical one of 0.75 eV. A zero can also be false where the real crystal has a lower symmetry."}, "notes": ["The calculation keeps the crystal's symmetry, so it could miss a gap that needs orbitals or charges to order, or atoms to pair."], "values": {"band_gap_eV": 0.0}, "structure": {"cell": {"a": 9.759}, "sites": [["Cu", "16e", 0.3826, 0.3826, 0.3826], ["Cu", "16e", 0.8604, 0.8604, 0.8604], ["Se", "4a", 0, 0, 0], ["S", "4c", 0.25, 0.25, 0.25], ["S", "16e", 0.6231, 0.6231, 0.6231]], "relaxed_in": "r²SCAN", "starting_structure": "a calculated one from the Alexandria database"}, "ground_state": {"method": "r²SCAN", "program": "dft", "energy_above_hull_meV_per_atom": 65, "band_gap_eV": 0.0, "magnetic_order": "none"}, "run_times": {"this_property": ["HSE06 single point, 2 runs (14 atoms, 4×4×4 k-mesh): 40 to 48 s each on 16 vCPUs."]}}